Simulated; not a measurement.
{"formula": "TeO2", "space_group": "Pbca", "property": "lattice thermal conductivity", "of": {"temperature_K": 600}, "method": {"name": "the phonons' Boltzmann equation with three-phonon, four-phonon and isotope scattering, and wave-like tunnelling between branches, on forces from r²SCAN+rVV10", "program": "The DFT code, phono3py 4.13 and FourPhonon 1.3, with our own scripts for the force constants", "known_error": "In our test of r²SCAN+rVV10 near 300 K on 14 crystals of layers or chains, and none of molecules, it was typically a factor of 1.4 from the measured value, and mostly too high."}, "notes": ["The conductivity is a mean over directions, for the perfect lattice as it is at 0 K, whether or not that survives to this temperature.", "The force constants were fitted to the forces in 58 randomly displaced supercells, with Born charges found by perturbation theory with r²SCAN.", "The strongest bonds set the cubic forces' share, which says little of a loosely held atom.", "The carriers' medians are weighted by the heat that each mode carries, and that of the free path needn't be the product of the other two. These medians follow whichever modes still carry the heat, so more scattering can raise them.", "Branches are counted from the lowest at each wavevector.", "The phonons' mesh has 243 wavevectors, and a listed mode's share of the heat is that of all its equivalent wavevectors together. The modes nearest Γ also stand for the longer waves that the mesh misses, so their shares, and those of the lowest frequencies, depend on the mesh. The four-phonon rates are sampled at random, so the lifetime and share of a mode that is scattered mostly that way can be far off.", "Tunnelling between branches is in the conductivity, and is left out of the shares of the heat and of the medians.", "The grains' walls are taken to scatter every phonon.", "An element's sites are numbered in the order in which the structure lists them.", "Wavevectors q are in the reciprocal axes of the conventional cell.", "The values leave out spin–orbit coupling.", "The remaining notes are on the crystal's structure and ground state.", "A real form can lie above another if it is made at high pressure or temperature. DFT can also misrank two forms, as r²SCAN puts rutile above anatase, and hcp Co above bcc.", "The gap in r²SCAN+rVV10 is typically 20 to 30% too narrow, by our tests."], "caution": "Some of these results are doubtful; see the notes after them.", "values": {"conductivity_W_per_m_K": 2.1, "conductivity_by_axis_W_per_m_K": {"a": null, "b": 3.5, "c": null}, "isotopically_pure_conductivity_W_per_m_K": 2.1, "conductivity_in_100_nm_grains_W_per_m_K": 1.9, "frequency_below_which_heat_is_carried_in_100_nm_grains_cm-1": {"50%": 50, "90%": 325}, "percent_of_heat_by_the_lowest_three_branches_in_100_nm_grains": 45, "lattice_thermal_diffusivity_mm2_per_s": 0.84, "isochoric_heat_capacity_MJ_per_m3_K": 2.54, "heat_carriers": {"median_free_path_nm": 11, "median_speed_km_per_s": 2.0, "median_lifetime_ps": 5.1, "percent_of_heat_capacity_that_carries_half_the_heat": 1.8}, "frequency_below_which_heat_is_carried_cm-1": {"50%": 46, "90%": 282}, "percent_of_heat_by_frequency_cm-1": {"0 to 100": 82, "100 to 200": 6, "200 to 300": 3, "300 to 400": 2, "400 to 500": 1, "500 to 600": 2, "over 600": 5}, "percent_of_heat_by_branch": {"1": 20, "2": 18, "3": 11, "4": 11, "5": 10, "6": 4, "7 to 72": 26}, "modes_that_carry_the_most_heat": [{"branch": 5, "at": "q = (1/9, 1/9, 1/3)", "equivalent_wavevectors": 8, "frequency_cm-1": 46, "speed_km_per_s": 3.4, "lifetime_ps": 6.3, "percent_of_heat": 2.4}, {"branch": 4, "at": "q = (1/9, 1/9, 0)", "equivalent_wavevectors": 4, "frequency_cm-1": 40, "speed_km_per_s": 3.9, "lifetime_ps": 9.4, "percent_of_heat": 2.2}, {"branch": 3, "at": "q = (0, 1/9, 0)", "equivalent_wavevectors": 2, "frequency_cm-1": 27, "speed_km_per_s": 3.8, "lifetime_ps": 17, "percent_of_heat": 2.1}, {"branch": 2, "at": "q = (1/9, 0, 0)", "equivalent_wavevectors": 2, "frequency_cm-1": 18, "speed_km_per_s": 2.7, "lifetime_ps": 31, "percent_of_heat": 2.0}, {"branch": 2, "at": "q = (1/9, 1/9, 0)", "equivalent_wavevectors": 4, "frequency_cm-1": 19, "speed_km_per_s": 2.4, "lifetime_ps": 20, "percent_of_heat": 1.8}, {"branch": 2, "at": "q = (0, 1/9, 1/3)", "equivalent_wavevectors": 4, "frequency_cm-1": 22, "speed_km_per_s": 2.4, "lifetime_ps": 13, "percent_of_heat": 1.5}, {"branch": 2, "at": "q = (1/9, 1/9, 1/3)", "equivalent_wavevectors": 8, "frequency_cm-1": 26, "speed_km_per_s": 1.9, "lifetime_ps": 11, "percent_of_heat": 1.4}, {"branch": 1, "at": "q = (0, 1/9, 0)", "equivalent_wavevectors": 2, "frequency_cm-1": 15, "speed_km_per_s": 2.4, "lifetime_ps": 29, "percent_of_heat": 1.4}], "heat_capacity_weighted_anharmonic_linewidth_percent_of_frequency": 5.3, "cubic_forces_at_classical_thermal_displacements_percent_of_harmonic": 21, "four_phonon_percent_of_heat_carrying_phonons_scattering": 15, "tunnelling_percent_of_conductivity": 19}, "structure": {"cell": {"a": 5.359, "b": 5.61, "c": 12.159}, "sites": [["Te", "8c", 0.0205, 0.123, 0.1177], ["O", "8c", 0.139, 0.1697, 0.9715], ["O", "8c", 0.2137, 0.0808, 0.6666]], "relaxed_in": "r²SCAN+rVV10", "starting_structure": "a measured one from the Crystallography Open Database"}, "ground_state": {"method": "r²SCAN+rVV10", "program": "dft", "energy_above_hull_meV_per_atom": 7, "magnetic_order": "none"}, "notes_on_the_results": {"notes": ["The lowest value by direction isn't settled, since much of it is tunnelling between modes, which this method overestimates across weakly bound layers or chains. So only the highest counts as a value.", "The conductivity would be 16% higher without four-phonon scattering, and 3% lower in the relaxation-time approximation.", "Our own correction for the longest sound waves, which phono3py's mesh samples poorly, gives 8% of the conductivity.", "Tunnelling isn't calculated again for the mean values without four-phonon scattering, with one isotope of each element and in grains, but is held at 0.40 W/(m K).", "By the fitted force constants, the lowest optical mode at Γ is 30 cm⁻¹, moving the atoms mostly along a, with 79% of its kinetic energy on Te and 21% on O (11% on O1); and the lowest mode of the waves that double the cell, at q = (0, 0, 1/2), is 19 cm⁻¹, moving the atoms mostly along a, with 80% of its kinetic energy on Te and 20% on O (11% on O1). Under 40 cm⁻¹ the fit can be off by tens of cm⁻¹, and can hide a weak instability.", "At 600 K its phonons are strongly damped. Heat then also shifts their frequencies, which is left out, and can change the value by a third or more.", "A separate calculation of its harmonic spectrum, by frozen waves, found no imaginary mode at its own wavevectors.", "The remaining notes are on the crystal's structure and ground state.", "The crystal lies 7 meV per atom above another structure of this formula, a measured one (COD 1530871) in space group P4_32_12, whose strongest bonds, judged by their lengths, form a three-dimensional network."]}, "run_times": {"this_property": ["Drawing of randomly displaced supercells: 2 s on 4 vCPUs (AMD EPYC).", "r²SCAN+rVV10 single point, 54 runs: from 7 s (120 atoms, 1 k-point) to 46 s (120 atoms, 2×2×2 k-mesh) on 16 vCPUs (AMD EPYC), summing to 12 min.", "r²SCAN+rVV10 single point, 8 runs (72 atoms, 2 k-points): 15 to 17 s each on 4 vCPUs (AMD EPYC), summing to 2.1 min.", "r²SCAN DFPT permittivity and Born charges with their ground state (24 atoms, 48 k-points, further k-points of its own for the field's response): 36 s on 16 vCPUs (AMD EPYC).", "phono3py and FourPhonon, phonon Boltzmann transport with three-phonon scattering and randomly sampled four-phonon processes, after a fit of force constants to given forces (24 atoms, 243 three-phonon q-points): 5.5 min on 16 vCPUs (AMD EPYC).", "Together these used 5.0 vCPU-hours."]}}